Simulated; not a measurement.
{"formula": "MoP4", "space_group": "C2/c", "property": "electric field gradients and quadrupole couplings", "method": {"name": "r²SCAN", "program": "dft", "known_error": "In our tests on 74 crystals, 83 quadrupole couplings of various elements lay typically 10% from the measured ones, and within 25% four times in five, though small ones can be far off."}, "notes": ["The gradients are for atoms at rest. Vzz is the tensor's principal value of largest size. A coupling is the size of eQVzz/h, for the isotope's tabulated quadrupole moment Q (Stone, IAEA, INDC(NDS)-0833, 2021). A site's number counts its element's sites in the structure's order.", "The remaining notes are on the crystal's structure and ground state.", "The measured crystal that matches it was made under high pressure, and may be only metastable at normal pressure."], "caution": "Some of these results are doubtful; see the notes after them.", "structure": {"cell": {"a": 5.324, "b": 11.167, "c": 5.861, "beta": 110.79}, "sites": [["Mo", "4e", 0, 0.0595, 0.25], ["P", "8f", 0.222, 0.2769, 0.811], ["P", "8f", 0.2207, 0.4064, 0.3164]], "relaxed_in": "r²SCAN", "starting_structure": "a measured one from the Crystallography Open Database"}, "values": {"sites": {"Mo": {"Vzz_1e21_V_per_m2": 9.48, "asymmetry": 0.14, "Vzz_axis": "at 75° to its shortest bond (to P)", "isotope": "95Mo", "quadrupole_coupling_size_MHz": 5.04, "highest_NQR_line_MHz": 1.51}, "P1": {"Vzz_1e21_V_per_m2": -6.31, "asymmetry": 0.27}, "P2": {"Vzz_1e21_V_per_m2": 6.58, "asymmetry": 0.87}}}, "ground_state": {"method": "r²SCAN", "program": "dft", "energy_above_hull_meV_per_atom": 0, "magnetic_order": "none"}, "notes_on_the_results": {"notes": ["By Löwdin's projections, Mo's d orbitals hold 5.63 electrons, and dxy + dx²−y² − (dxz + dyz)/2 − dz² is +0.33, with z along the axis of Vzz. These counts move charge from anions to cations, so they compare only between sites with like neighbours, and to about 0.03 electron. A positive imbalance makes Vzz more positive, but uneven p orbitals, which aren't counted, often outweigh it.", "At P1 and P2, a coarser mesh of k-points may change the gradient by up to a quarter, or by 0.04 × 10²¹ V/m² where it is small.", "Where the asymmetry is near 1, Vzz's sign and axis say little."]}, "run_times": {"this_property": ["r²SCAN single point with electric field gradients, 2 runs (10 atoms): 17 s (2,808 k-points) and 18 s (1,280 k-points) on 16 vCPUs.", "r²SCAN single point (10 atoms, 600 k-points): 6 s on 16 vCPUs (AMD EPYC).", "Together these used 11 vCPU-minutes."]}}